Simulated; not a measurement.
{"material": "amorphous SiO₂/largely crystalline HfO₂ with an oxide layer of 50% Dy and 50% Hg", "family": "dipole layers between amorphous silica and largely crystalline hafnia", "design": {"dopant": "Hg", "codopant": "Dy", "share": 50}, "added_cations_1e14_per_cm2": {"Dy": 3.63, "Hg": 3.63}, "method": "Learned potentials made this structure. NEP89 quenched the two films, and PET-MAD relaxed them, and then, with every mass set to 25 u, melted the middle of the stack at 5000 K, held it at 3200 K for 4.5 ps, cooled it to 1400 K in 9 ps and then to 100 K, and relaxed it. r²SCAN in our DFT code at 500 eV (PAW, Γ point, dipole correction) then relaxed it for up to 12 steps, towards 0.12 eV/Å. Atoms tagged 0 stayed where the potentials put them, and those tagged 2 moved as one body. The undoped stacks' and crystalline oxides' values were calculated beforehand in our DFT code, with the same PAW files. A threshold shift is the vacuum step of a blank, which is the same stack with a layer of HfO₂, less this stack's. The learned potential is poor for open 4f shells, so it melted Y in place of Dy, and only the DFT relaxation tells the two apart. There Dy is trivalent, with its 4f electrons held in the core, so their levels are left out of the gap.", "check_against_measurements": "This method missed its check: for six elements, differences between mean shifts were 0.32 V off, where 0.25 was allowed and predicting no change gives 0.44. That supports a large change's direction, and not its size. The other quantities are unchecked. Measured with Dy alone, in other stacks: about −0.25 V from a 1 nm cap, of which an unknown share reached the interface (Van Elshocht et al., Journal of Vacuum Science and Technology B 27, 209, 2009). No measured shift was compared for Hg.", "limits": "There is no silicon channel, gate metal or fixed charge, and the layer was put at the interface by hand. The potentials have no explicit long-range electrostatics. PET-MAD's energies favour large dipoles more than r²SCAN's do, so it probably exaggerates differences between layers. The slab's free faces can set its gap. The melt's height is fixed by an assumed volume for each oxide, which the added thickness mostly repeats.", "note": "This is one small glass. Its step scatters from glass to glass by 0.6 to 1.2 V, depending on the layer, so only the mean of many is a prediction. A state's shares are as our DFT code divides it among the atoms, and another division would give other shares.", "caution": "Some of these results are doubtful; see the notes after them.", "zero_of_the_shifts": "The blank only adds HfO₂ to HfO₂, which should shift nothing, yet its vacuum step lies 0.26 ± 0.05 V from that of the stack with no layer, for an unknown cause. So the zero of these shifts is unsure by about that much, and those from the blank were mostly more negative than the measured ones.", "r2SCAN": {"vacuum_step_hafnia_less_silica_eV": 0.04, "slab_gap_eV": 1.008, "highest_filled_state_shares": {"O": 0.95, "Si": 0.0, "Hf": 0.05, "Hg": 0.0, "Dy": 0.0}, "lowest_empty_state_shares": {"O": 0.48, "Si": 0.04, "Hf": 0.0, "Hg": 0.47, "Dy": 0.01}, "threshold_shift_V": -0.814, "largest_force_left_eV_per_angstrom": 0.386, "dopants": {"Dy": {"effective_coordination_number": 5.42, "oxygen_bond_angstrom": 2.301, "share_of_its_oxygens_on_Si": 0.53, "share_of_its_oxygens_on_Hf": 0.63}, "Hg": {"effective_coordination_number": 2.9, "oxygen_bond_angstrom": 2.183, "share_of_its_oxygens_on_Si": 0.6, "share_of_its_oxygens_on_Hf": 0.3}}, "Si_O_Si_bridges": 41, "oxygens_on_one_Si": 14, "O_O_bonds": 0}, "structure_from_the_learned_potentials": {"cell_angstrom": [10.5, 10.5, 29.0], "elements": "O O O O O O Si O O O O Si O Si O O O O O O Si Si O O O Si O O Si Si O O Si O O O Si Si O O O Si O Si O Si O O O O O Si Si Si O O Si Si O Si O Si O Si O O O Si O O O Si O O O Hf O O O Hf Hf Hf O O O Hf Hf O O O O O O O O O O O Hf O O Hf O Hf O Hf O O Hf Hf O O Hf O O Hf Hf Hf O O O O O Hf Hf Hf O O O O O O Hf O O O Hf Hf O O Hf Hf O O Hg O O Dy Dy Dy O Hg O O O Hg Dy Hg O O O O", "tags": "100011010110110101000100011010111101001101001011100110001101101100100010121122221211212212122221111112212112212121122112222121111212211211122212111111111111111111", "positions_angstrom": [[0.003, 4.05, 12.34], [0.661, 9.747, 8.069], [6.392, 0.08, 5.804], [7.056, 6.276, 7.694], [9.83, 1.068, 11.429], [6.571, 4.514, 9.657], [3.548, 4.322, 8.316], [1.584, 0.795, 12.948], [1.014, 5.761, 5.446], [2.305, 7.982, 9.386], [6.068, 9.183, 15.88], [2.032, 4.522, 5.745], [3.374, 7.511, 11.649], [7.229, 9.399, 9.728], [0.21, 8.219, 5.951], [8.748, 2.252, 9.387], [8.786, 9.761, 6.794], [3.611, 5.63, 9.315], [6.623, 9.384, 8.218], [3.448, 2.837, 8.963], [7.683, 5.137, 8.625], [2.856, 6.617, 10.408], [4.848, 4.446, 7.347], [6.923, 8.059, 5.869], [3.56, 4.6, 5.093], [10.222, 6.008, 9.381], [5.654, 6.337, 11.478], [0.083, 6.417, 7.858], [1.858, 9.564, 9.197], [8.781, 2.547, 7.818], [8.733, 8.821, 9.941], [2.086, 5.338, 11.247], [5.223, 9.252, 14.506], [3.643, 8.798, 14.602], [0.452, 0.403, 5.691], [1.494, 2.514, 10.922], [10.4, 6.648, 6.247], [6.131, 1.59, 6.372], [0.343, 4.544, 9.667], [10.169, 8.821, 12.428], [1.228, 3.154, 5.296], [1.025, 4.082, 11.086], [7.602, 1.926, 6.931], [0.953, 1.858, 6.257], [0.008, 7.075, 10.578], [5.069, 4.354, 5.74], [8.645, 5.927, 9.604], [6.126, 8.677, 10.646], [7.663, 2.277, 11.934], [2.431, 1.623, 6.867], [10.278, 2.245, 7.311], [0.96, 1.053, 11.504], [8.413, 1.48, 10.771], [3.51, 1.493, 8.059], [5.62, 2.829, 5.42], [5.017, 1.381, 7.525], [9.352, 8.062, 11.283], [6.195, 4.813, 11.257], [8.871, 6.285, 5.761], [6.399, 7.697, 11.926], [1.356, 10.252, 10.573], [7.275, 6.494, 6.102], [7.568, 4.922, 12.122], [10.309, 10.19, 15.703], [2.263, 4.556, 7.357], [8.531, 4.134, 7.686], [7.324, 0.4, 10.287], [10.399, 9.663, 6.624], [6.222, 5.468, 5.347], [3.064, 0.186, 8.868], [4.966, 0.332, 14.142], [7.186, 9.444, 6.683], [0.14, 9.54, 19.661], [4.061, 10.227, 23.894], [2.916, 9.715, 17.007], [9.433, 7.963, 19.724], [9.297, 2.58, 21.893], [7.557, 7.787, 23.849], [7.563, 10.23, 23.897], [5.808, 3.828, 23.477], [6.028, 2.441, 19.585], [7.56, 1.17, 22.372], [7.476, 2.777, 14.5], [9.918, 9.508, 17.163], [4.058, 2.534, 23.844], [0.415, 5.548, 18.268], [4.063, 6.414, 22.371], [9.31, 0.05, 22.083], [4.204, 6.554, 20.248], [4.057, 4.977, 23.902], [0.57, 1.83, 20.094], [2.303, 2.574, 21.892], [0.563, 4.974, 23.907], [9.305, 7.828, 21.891], [5.812, 0.051, 22.08], [2.136, 4.605, 19.013], [7.667, 6.639, 20.351], [7.531, 8.862, 19.01], [2.526, 2.765, 19.767], [5.817, 0.996, 18.004], [9.302, 1.431, 18.121], [5.812, 9.079, 23.469], [5.806, 2.578, 21.889], [2.46, 7.894, 16.105], [7.558, 4.979, 23.906], [0.512, 0.408, 18.314], [0.929, 9.226, 14.993], [0.553, 2.532, 23.847], [9.307, 3.829, 23.481], [5.961, 7.777, 19.764], [5.812, 5.298, 22.087], [4.138, 1.394, 20.206], [7.56, 6.417, 22.377], [5.904, 8.397, 13.288], [2.12, 6.388, 14.525], [2.314, 9.076, 23.47], [0.564, 6.411, 22.374], [8.646, 3.724, 13.09], [3.66, 6.55, 16.953], [2.319, 7.823, 21.885], [7.552, 2.536, 23.85], [4.067, 7.785, 23.842], [9.311, 5.302, 22.095], [4.002, 5.561, 18.596], [4.06, 1.165, 22.369], [9.078, 2.578, 19.812], [7.298, 3.874, 20.281], [7.546, 1.262, 20.276], [0.362, 6.625, 20.186], [0.568, 7.782, 23.841], [9.624, 4.381, 19.399], [2.312, 5.296, 22.084], [9.311, 9.081, 23.475], [7.47, 3.355, 17.884], [1.027, 7.076, 17.161], [0.561, 10.223, 23.9], [7.75, 5.192, 18.797], [4.069, 0.134, 18.377], [0.758, 0.99, 16.146], [2.308, 0.048, 22.081], [0.559, 1.164, 22.374], [2.309, 3.828, 23.477], [9.001, 4.678, 14.844], [5.813, 7.827, 21.885], [3.011, 4.524, 14.431], [5.992, 6.185, 18.399], [2.385, 1.403, 18.342], [7.563, 10.082, 17.137], [8.949, 2.809, 16.253], [2.651, 0.536, 14.771], [3.711, 2.664, 14.495], [0.217, 5.682, 14.847], [8.867, 0.341, 15.334], [9.081, 6.605, 18.168], [8.014, 7.502, 12.018], [4.462, 0.467, 11.186], [5.682, 2.27, 13.395], [1.662, 8.29, 12.546], [5.187, 3.759, 11.889], [4.575, 9.103, 19.368], [0.072, 4.14, 16.922], [4.44, 3.626, 19.026]]}, "structure_after_r2SCAN": {"cell_angstrom": [10.5, 10.5, 29.0], "elements": "O O O O O O Si O O O O Si O Si O O O O O O Si Si O O O Si O O Si Si O O Si O O O Si Si O O O Si O Si O Si O O O O O Si Si Si O O Si Si O Si O Si O Si O O O Si O O O Si O O O Hf O O O Hf Hf Hf O O O Hf Hf O O O O O O O O O O O Hf O O Hf O Hf O Hf O O Hf Hf O O Hf O O Hf Hf Hf O O O O O Hf Hf Hf O O O O O O Hf O O O Hf Hf O O Hf Hf O O Hg O O Dy Dy Dy O Hg O O O Hg Dy Hg O O O O", "tags": "100011010110110101000100011010111101001101001011100110001101101100100010121122221211212212122221111112212112212121122112222121111212211211122212111111111111111111", "positions_angstrom": [[0.045, 4.106, 12.268], [0.661, 9.747, 8.069], [6.392, 0.08, 5.804], [7.056, 6.276, 7.694], [9.965, 1.052, 11.417], [6.597, 4.456, 9.645], [3.548, 4.322, 8.316], [1.918, 0.767, 12.83], [1.014, 5.761, 5.446], [2.347, 7.984, 9.306], [6.257, 9.599, 15.588], [2.032, 4.522, 5.745], [3.291, 7.625, 11.592], [7.219, 9.424, 9.732], [0.21, 8.219, 5.951], [8.816, 2.198, 9.371], [8.786, 9.761, 6.794], [3.619, 5.653, 9.282], [6.623, 9.384, 8.218], [3.448, 2.837, 8.963], [7.683, 5.137, 8.625], [2.845, 6.662, 10.326], [4.848, 4.446, 7.347], [6.923, 8.059, 5.869], [3.56, 4.6, 5.093], [10.244, 5.964, 9.354], [5.57, 6.274, 11.283], [0.083, 6.417, 7.858], [1.871, 9.562, 9.152], [8.781, 2.547, 7.818], [8.694, 8.76, 9.84], [2.109, 5.421, 11.214], [5.474, 9.294, 14.243], [3.866, 9.028, 14.474], [0.452, 0.403, 5.691], [1.577, 2.538, 10.924], [10.4, 6.648, 6.247], [6.131, 1.59, 6.372], [0.427, 4.528, 9.621], [10.038, 8.849, 12.327], [1.228, 3.154, 5.296], [1.094, 4.104, 11.052], [7.602, 1.926, 6.931], [0.953, 1.858, 6.257], [0.045, 7.084, 10.5], [5.069, 4.354, 5.74], [8.679, 5.843, 9.634], [6.126, 8.69, 10.703], [7.818, 2.393, 11.862], [2.431, 1.623, 6.867], [10.278, 2.245, 7.311], [1.093, 1.054, 11.48], [8.531, 1.479, 10.782], [3.51, 1.493, 8.059], [5.62, 2.829, 5.42], [5.017, 1.381, 7.525], [9.338, 8.023, 11.168], [6.093, 4.715, 11.204], [8.871, 6.285, 5.761], [6.446, 7.517, 11.837], [1.46, 10.18, 10.601], [7.275, 6.494, 6.102], [7.265, 4.886, 12.326], [10.498, 10.153, 15.505], [2.263, 4.556, 7.357], [8.531, 4.134, 7.686], [7.406, 0.379, 10.381], [10.399, 9.663, 6.624], [6.222, 5.468, 5.347], [3.064, 0.186, 8.868], [5.301, 0.154, 13.224], [7.186, 9.444, 6.683], [0.616, 9.409, 19.404], [4.526, 10.101, 23.648], [2.996, 9.724, 16.935], [9.878, 7.832, 19.487], [9.762, 2.455, 21.647], [8.022, 7.661, 23.603], [8.028, 10.104, 23.651], [6.274, 3.702, 23.231], [6.48, 2.388, 19.383], [8.025, 1.044, 22.126], [7.764, 2.745, 14.43], [10.233, 9.458, 16.956], [4.524, 2.408, 23.598], [0.874, 5.452, 18.01], [4.528, 6.289, 22.125], [9.775, -0.075, 21.837], [4.645, 6.487, 19.994], [4.523, 4.852, 23.656], [1.035, 1.678, 19.84], [2.768, 2.448, 21.646], [1.029, 4.848, 23.661], [9.77, 7.702, 21.645], [6.277, -0.074, 21.834], [2.583, 4.518, 18.728], [8.124, 6.518, 20.083], [7.996, 8.766, 18.783], [2.962, 2.702, 19.538], [6.179, 0.99, 17.776], [9.706, 1.324, 17.897], [6.278, 8.954, 23.223], [6.271, 2.452, 21.643], [2.847, 7.846, 16.026], [8.024, 4.853, 23.66], [0.977, 0.28, 18.098], [1.168, 9.247, 14.779], [1.019, 2.406, 23.601], [9.772, 3.703, 23.235], [6.426, 7.671, 19.534], [6.277, 5.173, 21.841], [4.542, 1.251, 19.935], [8.025, 6.292, 22.131], [5.994, 8.064, 13.289], [2.448, 6.347, 14.405], [2.779, 8.951, 23.224], [1.029, 6.286, 22.128], [8.708, 3.908, 13.101], [4.088, 6.528, 16.737], [2.784, 7.698, 21.639], [8.018, 2.41, 23.604], [4.532, 7.659, 23.596], [9.777, 5.176, 21.848], [4.452, 5.48, 18.388], [4.525, 1.04, 22.123], [9.545, 2.438, 19.613], [7.829, 3.757, 20.037], [7.982, 1.144, 19.991], [0.79, 6.467, 19.887], [1.034, 7.657, 23.595], [10.074, 4.148, 18.88], [2.777, 5.17, 21.838], [9.776, 8.955, 23.228], [7.786, 3.292, 17.583], [1.382, 7.082, 16.962], [1.027, 10.098, 23.654], [8.182, 5.091, 18.532], [4.466, 0.111, 18.184], [0.916, 1.015, 15.887], [2.773, -0.078, 21.835], [1.024, 1.038, 22.128], [2.775, 3.702, 23.231], [9.17, 4.838, 14.783], [6.278, 7.701, 21.639], [3.244, 4.422, 14.511], [6.422, 6.088, 18.152], [2.802, 1.457, 18.011], [7.928, 10.163, 17.076], [9.397, 2.772, 16.116], [2.791, 0.621, 14.834], [4.02, 2.553, 14.531], [0.455, 5.759, 14.752], [9.066, 0.282, 15.147], [9.515, 6.478, 17.905], [8.043, 7.302, 11.837], [3.945, -0.807, 11.709], [5.94, 2.282, 13.293], [1.43, 8.035, 12.809], [5.112, 3.589, 11.756], [5.105, 8.976, 18.888], [0.63, 4.141, 16.462], [4.876, 3.575, 18.929]]}, "notes_on_the_results": {"known_limit": "Where our DFT code holds a lanthanide's 4f shell in the core, it uses pslibrary's PAW files with an added f projector. That projector was set by agreement with VASP, so a repeat in VASP isn't wholly independent. "}, "run_times": ["melt and quench of 2 cells with the learned potential PET-MAD, 64 runs (162 atoms): 2,277 to 5,205 s each on 4 vCPUs (AMD EPYC, Intel Xeon).", "r²SCAN relaxation in our DFT code, 122 runs (162 atoms): 187 to 1,549 s each on 16 vCPUs (AMD EPYC, Intel Xeon).", "HSE06 single point in our DFT code, 3 runs (162 atoms): 560 to 1,473 s each on 16 vCPUs (AMD EPYC, Intel Xeon)."]}